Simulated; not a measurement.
{"formula": "C18H18GeSn", "space_group": "P-1", "property": "effective masses", "method": {"name": "r²SCAN+rVV10 without spin–orbit coupling or phonons, as the bare bands' conductivity masses, averaged over each edge's carriers at 300 K", "program": "The DFT code and BoltzTraP2 26.3.1"}, "notes": ["A carrier's mass is the harmonic mean over directions.", "The distance to the next band is the least at one k-point, among the states within 0.1 eV of the edge.", "Coordinates of k are in the reciprocal axes of the conventional cell.", "The remaining notes are on the crystal's structure and ground state.", "In a crystal of molecules, the gap in r²SCAN+rVV10 was typically 35 to 45% narrower than by G₀W₀ in our tests."], "caution": "Some of these results are doubtful; see the notes after them.", "values": {"electron_mass_mₑ": 2.7, "electron_masses_by_direction_mₑ": {"at 15° from c": 1.9, "at 20° from [11−1]": 3.2, "at 17° from the normal to the bc plane": 3.9}, "electron_density_of_states_mass_mₑ": 3.7, "effective_density_of_conduction_states_at_300_K_per_cm3": 1.8e+20, "conduction_bottom_at": "near k = (0.11, 0.04, 0.03)", "distance_to_the_next_conduction_band_eV": 0.0, "hole_mass_mₑ": 10, "hole_masses_by_direction_mₑ": {"at 10° from b": 5.2, "at 7° from [1−11]": 15, "at 11° from [10−1]": 25}, "hole_density_of_states_mass_mₑ": 11, "effective_density_of_valence_states_at_300_K_per_cm3": 8.7e+20, "valence_top_at": "near k = (0.2, 0.45, 0.08)", "distance_to_the_next_valence_band_eV": 0.0}, "structure": {"cell": {"a": 9.561, "b": 9.624, "c": 10.411, "alpha": 73.12, "beta": 64.61, "gamma": 73.88}, "sites": [["Sn", "2i", 0.1544, 0.2055, 0.074], ["Ge", "2i", 0.2813, 0.3894, 0.111], ["C", "2i", 0.0949, 0.7198, 0.8314], ["C", "2i", 0.0907, 0.221, 0.8036], ["C", "2i", 0.1238, 0.2129, 0.6617], ["C", "2i", 0.1545, 0.5869, 0.7819], ["C", "2i", 0.1808, 0.9819, 0.3455], ["C", "2i", 0.201, 0.8046, 0.8154], ["C", "2i", 0.2103, 0.1828, 0.8575], ["C", "2i", 0.2136, 0.9931, 0.1987], ["C", "2i", 0.2132, 0.8468, 0.4322], ["C", "2i", 0.2817, 0.8658, 0.1399], ["C", "2i", 0.2797, 0.7206, 0.3725], ["C", "2i", 0.2779, 0.1673, 0.572], ["C", "2i", 0.3144, 0.7304, 0.2264], ["C", "2i", 0.3161, 0.5393, 0.7175], ["C", "2i", 0.3623, 0.757, 0.7517], ["C", "2i", 0.3644, 0.1354, 0.7666], ["C", "2i", 0.3979, 0.1285, 0.6244], ["C", "2i", 0.4199, 0.6248, 0.7023], ["H", "2i", 0.0301, 0.7421, 0.128], ["H", "2i", 0.0292, 0.2422, 0.6221], ["H", "2i", 0.0754, 0.5185, 0.7925], ["H", "2i", 0.1273, 0.079, 0.3944], ["H", "2i", 0.1589, 0.9094, 0.8509], ["H", "2i", 0.1872, 0.8398, 0.5458], ["H", "2i", 0.2201, 0.3823, 0.275], ["H", "2i", 0.2382, 0.5491, 0.0408], ["H", "2i", 0.3089, 0.8709, 0.0261], ["H", "2i", 0.3045, 0.6155, 0.4404], ["H", "2i", 0.3045, 0.1619, 0.4611], ["H", "2i", 0.3601, 0.4357, 0.6797], ["H", "2i", 0.3677, 0.6324, 0.1794], ["H", "2i", 0.4428, 0.8242, 0.7399], ["H", "2i", 0.4602, 0.1057, 0.8047], ["H", "2i", 0.4598, 0.3485, 0.0589], ["H", "2i", 0.4541, 0.4103, 0.3487], ["H", "2i", 0.4818, 0.9057, 0.4459]], "relaxed_in": "r²SCAN+rVV10", "starting_structure": "a measured one from the Crystallography Open Database"}, "ground_state": {"method": "r²SCAN+rVV10", "program": "dft", "energy_above_hull_meV_per_atom": 218, "magnetic_order": "none"}, "notes_on_the_results": {"on_the_method": {"known_error": "We have no test on crystals of molecules or on bands as narrow as its holes', whose masses depend strongly on the functional, and whose real carriers often hop as small polarons."}}, "run_times": {"this_property": ["r²SCAN+rVV10 single point with band energies, 6 runs (76 atoms, 12 k-points): from 16 s (bands at 2 k-points) to 2.7 min (bands at 269 k-points) on 16 vCPUs, summing to 10 min.", "BoltzTraP2, band interpolation and Boltzmann transport (76 atoms, 15 bands, 570 irreducible k-points): 7 s on 4 vCPUs (AMD EPYC).", "Together these used 2.8 vCPU-hours."]}}